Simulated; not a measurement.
{"fragment": "CO", "formula": "CO", "covered_by": "O*, 8 in the cell, or 7.5 a nm²", "face": "Rh(211)", "about": "Part of a network of reactions for the thermal atomic layer deposition of Rh on itself. The slab was cut from the crystal at rev-vdW-DF2's lattice (a = 3.811 Å), and is 8.4 Å thick, with its lowest 50% of atoms held. It has (111) terraces three atoms wide, between (100) steps. In rev-vdW-DF2's tests of this slab with Cl, CO and an adatom, a finer k-mesh than the energies' moved an energy of adsorption by up to 0.02 eV (1.3%), a wider cell (where the site was the same) by 0.006 eV (0.4%), and more held layers by 0.03 eV (1.7%), where the percentages are of those energies' mean size. The clean slab has no moment in rev-vdW-DF2, but r²SCAN+rVV10 has a magnetic state that is 2 meV an atom lower, which isn't used.", "method": "Plane-wave PAW DFT in our DFT code. rev-vdW-DF2 made the structures and vibrations, from starts that learned potentials proposed, and r²SCAN+rVV10, optB88-vdW and RPBE are single points on those structures. optB88-vdW is close kin to rev-vdW-DF2, so their agreement shows little. RPBE has no dispersion, so it binds large fragments too weakly, to the slab and to each other. A star marks what is adsorbed. Energies are electronic, with no zero-point energy unless they say so. PET-MAD ran with D3 dispersion. The slab is Rh72, with its lowest 36 atoms held, in a cell of 1.07 nm² by 25 Å, with a dipole correction. Its k-mesh is 2×2 shifted for structures and 3×3 for energies, which are extrapolated from a Gaussian smearing of 0.2 eV. Each energy had a search for lower electronic states. rev-vdW-DF2's also tested for a magnet, and the other methods have spin only where it found one. In a bond or a structure the slab's atoms are marked (s) and the layer's (l), and z is from the slab's highest atom under the layer alone. Atoms count as bonded within 1.22 times the sum of their covalent radii plus 0.1 Å, and hollows of different stacking aren't told apart. Wavenumbers are with the slab held still, so by the reduced mass the stretch of a bond to one of its atoms is too low, by up to about half where that atom is much the lighter. The layer is held still too, so the stretch of a heavy atom's bond to one of its light atoms can be several times too low. The layer's copies are spectators, and whatever the equation names is added to them. Every structure has that same count, which stay whole on the slab but are arranged anew, and its energy is taken against the layer alone, as its own search arranged it, which needn't be the lowest way. What is added can squeeze the spectators into the rest of a small cell, which can cost more than on a wide face at this coverage. Only a metal atom that is added, bare or in a complex, may bond to spectators, and not if one of its ligands is their like. Any other bond to one counts as another species, and so as another step. Whether such a layer would form, or last at a process's temperature, isn't tested here.", "the_layer_alone_in_rev-vdW-DF2": {"copies_by_their_bonds": {"O to 3 Rh": 8}}, "known_errors": ["Against 9 binding energies of H, O and small molecules on Ru, Rh and Ir, derived from measurements, the mean absolute error was 0.33 eV (29% of the mean size) in rev-vdW-DF2, 0.49 (43%) in r²SCAN+rVV10, 0.33 (29%) in optB88-vdW and 0.29 (25%) in RPBE. In rev-vdW-DF2, all of them were too strong. RPBE's error is mostly that of NH₃ and two alkanes, which it binds too weakly or not at all. In rev-vdW-DF2, 7 differences between them of over 0.2 eV (0.61 on average) were 25% off, and 100% had the right sign. So rev-vdW-DF2 missed our pass mark (0.2 eV and 25%, with differences under 50% off and 85% right in sign). Trends between faces are barely tested. No measured case had a halogen, a precursor or a large ligand, or was on Mo or a compound.", "That check is of clean faces. Among spectators only two values were checked, water's binding among O on Ru and CO's barrier to burning among O on Rh (with 0.44 of a layer, against the measured 0.5), and the mean absolute error was 0.18 eV (20% of the mean size) in rev-vdW-DF2, 0.33 (37%) in r²SCAN+rVV10, 0.18 (21%) in optB88-vdW and 0.27 (30%) in RPBE. These are too few for a pass.", "A lower arrangement may exist. A fragment that is no step's reactant has seldom had such a start.", "Of 161 random states and tops on covered faces, a search twice as long from another seed found one lower by over 0.1 eV for 29 (18%), by 1.12 eV at most, and only a higher one for 25. It found one for 1 of the 2 that had none.", "In 14 random cases with no spin in the narrower cells, VASP's r²SCAN+rVV10 gave the saddles' heights over their two ends within 0.008 eV of this program's on average (1.0% of their mean size), and 0.04 eV at worst."], "search": "The learned potential PET-MAD relaxed 68 starts, and then 48 changes to the lowest. Another learned potential relaxed the lowest again. DFT relaxed 4 of the proposed structures.", "reaction": "CO(g) → CO*", "its_energy_eV": {"covered": {"rev-vdW-DF2": -1.68, "r²SCAN+rVV10": -1.86, "optB88-vdW": -1.6, "RPBE": -1.21, "range": "0.65 eV, 41% of their mean size (0.26 eV without RPBE)", "signs": "agree"}, "clean": {"rev-vdW-DF2": -2.17, "r²SCAN+rVV10": -2.37, "optB88-vdW": -2.11, "RPBE": -1.76}}, "rise_from_the_clean_face_eV": {"rev-vdW-DF2": 0.5, "r²SCAN+rVV10": 0.5, "optB88-vdW": 0.51, "RPBE": 0.54, "range": "0.04 eV, 8% of their mean size (0.01 eV without RPBE)", "signs": "agree"}, "in_rev-vdW-DF2": {"bonded": "C to 2 Rh", "bonded_on_the_clean_face": "C to 2 Rh", "bonds_to_the_slab_Å": {"C1–Rh(s)": [1.97, 2.09]}, "own_bonds_Å": {"C1–O2": 1.17}, "bader_charge_e": -0.16, "bader_charges_e": {"C1": 0.89, "O2": -1.05}, "work_function_eV": {"the_layer_alone": 5.71, "with_it": 5.99}, "wavenumbers_cm-1": "47 166 308 382 411 1889", "to_the_nearest_spectators_Å": ["C1–O(l) 3.03", "C1–O(l) 3.11", "C1–O(l) 3.14"], "structure_Å": "C1 0.00 0.00 1.38; O2 0.24 0.35 2.47; Rh(s) -1.54 0.46 0.05; Rh(s) 0.55 -1.14 -0.12; O(l) -1.35 2.43 0.17; O(l) -2.85 -0.94 0.56; O(l) 1.01 -2.90 0.71"}, "run_times": ["a search for a fragment's layers with the learned potential PET-MAD (97 atoms): 5,657 s on 16 vCPUs (AMD EPYC).", "anneals by molecular dynamics, and relaxations with a learned potential, and not DFT (80 atoms): 47 s on one shared H100.", "relaxations with a learned potential, and not DFT, 2 runs (80 to 82 atoms): 1 to 2 s each on one shared H100.", "rev-vdW-DF2 relaxation of a slab in our DFT code, 9 runs (80 to 82 atoms): 91 to 352 s each on 16 vCPUs (AMD EPYC, Intel Xeon).", "rev-vdW-DF2 single point on a slab in our DFT code, with a search for lower electronic states, 4 runs (80 to 82 atoms): 40 to 733 s each on 16 vCPUs (AMD EPYC, Intel Xeon).", "a search for a fragment's poses with the learned potential PET-MAD (74 atoms): 110 s on 16 vCPUs (AMD EPYC).", "a search for a fragment's poses among spectators with the learned potential PET-MAD (82 atoms): 297 s on 16 vCPUs (AMD EPYC).", "r²SCAN+rVV10 single point on a slab in our DFT code, with a search for lower electronic states, 2 runs (80 to 82 atoms): 245 to 331 s each on 16 vCPUs (AMD EPYC).", "optB88-vdW single point on a slab in our DFT code, with a search for lower electronic states, 2 runs (80 to 82 atoms): 72 to 87 s each on 16 vCPUs (AMD EPYC, Intel Xeon).", "RPBE single point on a slab in our DFT code, with a search for lower electronic states, 2 runs (80 to 82 atoms): 46 to 86 s each on 16 vCPUs (AMD EPYC).", "rev-vdW-DF2 force constants of an adsorbate by finite differences in our DFT code (82 atoms): 728 s on 16 vCPUs (Intel Xeon)."]}